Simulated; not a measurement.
{"formula": "Cd2NiF6", "space_group": "P4_2/mnm", "property": "refractive index and optical absorption", "method": {"name": "r²SCAN+U by independent particles, moved to HSE06's gap, without excitons, local fields, phonons or spin–orbit coupling", "program": "dft", "known_error": "We have no test on magnets, and in our tests on 54 other crystals with direct gaps over 1.2 eV, it missed the refractive index measured below the gap by 3% on average."}, "notes": ["In a magnet one shift for all transitions is crude, and those within an ion's own shell, which colour many such crystals, are missing.", "The onsets share the error of HSE06's gap. In our tests on 44 magnetic insulators of 3d metals, HSE06 missed the measured gap, mostly an edge of absorption, by 0.7 eV on average, and was usually too wide.", "The remaining notes are on the crystal's structure and ground state.", "In our tests on five chlorides and bromides, the gap in r²SCAN with a U was up to 1.5 eV too narrow. We have tested no fluoride, whose gap may be several eV too narrow.", "r²SCAN+U can choose the wrong magnetic order, or give one to a crystal that really has none."], "caution": "The crystal's structure or ground state is in some doubt; see the notes after the results.", "values": {"refractive_index_at_long_wavelengths": 1.54, "electronic_permittivity": 2.38, "refractive_index_at_589_nm": 1.56, "refractive_index_at_589_nm_by_polarisation": {"across c": 1.55, "along c": 1.58}, "birefringence_at_long_wavelengths": 0.028, "birefringence_at_589_nm": 0.028, "abbe_number": 60, "onset_of_direct_absorption_at_1_per_μm_eV": 5.97, "onset_above_band_gap_eV": 1.43, "onset_of_direct_absorption_at_10_per_μm_eV": 6.58, "direct_absorption_at_589_nm_per_μm": 0, "efficiency_of_an_ideal_solar_cell_0.5_μm_thick_by_direct_absorption_percent": 0.0}, "structure": {"cell": {"a": 4.965, "c": 10.058}, "sites": [["Cd", "4e", 0, 0, 0.3342], ["Ni", "2a", 0, 0, 0], ["F", "4f", 0.2868, 0.2868, 0], ["F", "8j", 0.3136, 0.3136, 0.347]], "relaxed_in": "r²SCAN+U (U = 2.4 eV on Ni)", "starting_structure": "a calculated one from the Alexandria database"}, "ground_state": {"method": "r²SCAN+U", "program": "dft", "energy_above_hull_meV_per_atom": 41, "magnetic_order": "antiferromagnetic", "kind_of_order_is_decided_in_this_method": false}, "notes_on_the_results": {"notes": ["Every transition is moved up by 1.08 eV, which makes the least direct gap 4.55 eV, as in HSE06. That is also its band gap.", "The transition across r²SCAN+U's least direct gap is forbidden or nearly so: its Kane energy 2|p|²/m is under 0.01 eV. The first transition at that point whose mean Kane energy is 1 eV or more lies 1.75 eV higher.", "Direct absorption that is under 1 per μm, but can still matter in a thick piece, begins at the least direct gap of 4.55 eV.", "The polarisations' onsets lie close together: their spread, from where one reaches 1 per μm to where all do, is 0.04 eV.", "Up to 12 eV, the mean ε₂, smoothed by 0.1 eV, has peaks of 1.5 at 8.0 eV and 1.5 at 9.5 eV.", "The remaining notes are on the crystal's structure and ground state.", "The magnetic order is undecided, since the lowest states are too close to rank with confidence."]}, "run_times": {"this_property": ["HSE06 single point with band energies (36 atoms, 12 k-points, bands at 5 k-points, spin-polarised): 1.8 min on 32 vCPUs (Intel Xeon).", "r²SCAN+U single point with independent-particle optics (36 atoms, 96 k-points, 327 bands, k·p interpolation between the k-points, spin-polarised): 5.4 min on 16 vCPUs (Intel Xeon).", "r²SCAN+U single point with independent-particle optics (36 atoms, 96 k-points, 1 k-point for the optics, 76 empty bands, spin-polarised): 4.8 min on 16 vCPUs (Intel Xeon).", "Together these used 3.6 vCPU-hours."]}}